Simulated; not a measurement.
{"formula": "Na2Lu(CO3)(PO4)", "space_group": "P2_1/m", "property": "effective masses", "method": {"name": "r²SCAN without spin–orbit coupling or phonons, as the bare bands' conductivity masses, averaged over each edge's carriers at 300 K", "program": "The DFT code and BoltzTraP2 26.3.1", "known_error": "We have no test on bands as narrow as its holes', whose masses depend strongly on the functional, and whose real carriers often hop as small polarons, while in our tests the electrons' masses of 12 semiconductors were 8% off HSE06's."}, "notes": ["A carrier's mass is the harmonic mean over directions.", "The distance to the next band is the least at one k-point, among the states within 0.1 eV of the edge.", "r²SCAN puts lutetium's filled 4f level too high, so it may form the valence top here or mix into it, where a real crystal's doesn't.", "Values are capped at 50 mₑ. A heavier mass is only rough, and the interpolation's noise can make it far too light.", "Coordinates of k are in the reciprocal axes of the conventional cell.", "The remaining notes are on the crystal's structure and ground state.", "The gap in r²SCAN is typically 20 to 30% too narrow, by our tests."], "structure": {"cell": {"a": 5.09, "b": 6.862, "c": 9.248, "beta": 90.71}, "sites": [["Na", "4f", 0.2416, 0.008, 0.2124], ["Lu", "2e", 0.217, 0.25, 0.6298], ["C", "2e", 0.2634, 0.25, 0.9189], ["P", "2e", 0.6994, 0.25, 0.4177], ["O", "2e", 0.034, 0.25, 0.8555], ["O", "2e", 0.2957, 0.25, 0.0529], ["O", "2e", 0.3949, 0.25, 0.4107], ["O", "2e", 0.4615, 0.25, 0.8291], ["O", "2e", 0.78, 0.25, 0.5808], ["O", "4f", 0.1924, 0.5665, 0.6543]], "relaxed_in": "r²SCAN", "starting_structure": "a calculated one from the Materials Project"}, "values": {"electron_mass_mₑ": 0.58, "electron_masses_by_direction_mₑ": {"along a": 0.52, "along b": 0.58, "along c": 0.67}, "electron_density_of_states_mass_mₑ": 0.58, "effective_density_of_conduction_states_at_300_K_per_cm3": 1.1e+19, "conduction_bottom_at": "Γ", "distance_to_the_next_conduction_band_eV": 1.15, "hole_mass_mₑ": 17, "hole_masses_by_direction_mₑ": {"at 2° from a": 6.4, "at 2° from the normal to the ab plane": "over 50", "along b": "over 50"}, "hole_density_of_states_mass_mₑ": 16, "effective_density_of_valence_states_at_300_K_per_cm3": 1.6e+21, "valence_top_at": "zone-boundary point k = (0, 0, 0.5)", "distance_to_the_next_valence_band_eV": 0.0}, "ground_state": {"method": "r²SCAN", "program": "dft", "energy_above_hull_meV_per_atom": 40, "magnetic_order": "none"}, "notes_on_the_results": {"notes": ["Holes, whose edge lies at the zone-boundary point k = (0, 0, 0.5): 6.37 mₑ at 2° from a, 76 at 2° from the normal to the ab plane and 110 along b, with a harmonic mean of 16.7. Their density-of-states mass, with all bands and valleys, is 15.8 mₑ. At the edge's own wavevector, the next band lies 0.05 eV lower. Among the states within 0.1 eV of the edge, that vertical distance falls to zero."]}, "run_times": {"this_property": ["r²SCAN single point with band energies, 5 runs (24 atoms, 36 k-points): from 15 s (bands at 54 k-points) to 37 s (bands at 137 k-points) on 16 vCPUs (Intel Xeon), summing to 2.3 min.", "BoltzTraP2, band interpolation and Boltzmann transport (24 atoms, 3 bands, 283 irreducible k-points): 4 s on 4 vCPUs (AMD EPYC).", "Together these used 37 vCPU-minutes."]}}